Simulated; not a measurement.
{"formula": "C24H23BrO3", "space_group": "P1", "property": "electric field gradients and quadrupole couplings", "method": {"name": "r²SCAN+rVV10", "program": "dft", "known_error": "In our tests on 74 crystals, 83 quadrupole couplings of various elements lay typically 10% from the measured ones, and within 25% four times in five, though small ones can be far off."}, "notes": ["The gradients are for atoms at rest. Vzz is the tensor's principal value of largest size. A coupling is the size of eQVzz/h, for the isotope's tabulated quadrupole moment Q (Stone, IAEA, INDC(NDS)-0833, 2021). A site's number counts its element's sites in the structure's order.", "Our tests had no ²H. Where water or a CH₃, NH₃ or NH₄ group turns, a measured coupling is an average, and can be far smaller.", "The remaining notes are on the crystal's structure and ground state.", "In a crystal of molecules, the gap in r²SCAN+rVV10 was typically 35 to 45% narrower than by G₀W₀ in our tests."], "caution": "Some of these results are doubtful; see the notes after them.", "values": {"sites": {"C1": {"Vzz_1e21_V_per_m2": 3.09, "asymmetry": 0.16}, "C2": {"Vzz_1e21_V_per_m2": 3.92, "asymmetry": 0.27}, "C3": {"Vzz_1e21_V_per_m2": -3.35, "asymmetry": 1.0}, "C4": {"Vzz_1e21_V_per_m2": 3.12, "asymmetry": 0.08}, "C5": {"Vzz_1e21_V_per_m2": -2.14, "asymmetry": 0.94}, "C6": {"Vzz_1e21_V_per_m2": 2.27, "asymmetry": 0.46}, "C7": {"Vzz_1e21_V_per_m2": 2.91, "asymmetry": 0.24}, "C8": {"Vzz_1e21_V_per_m2": 3.17, "asymmetry": 0.09}, "C9": {"Vzz_1e21_V_per_m2": 2.95, "asymmetry": 0.11}, "C10": {"Vzz_1e21_V_per_m2": 2.95, "asymmetry": 0.15}, "C11": {"Vzz_1e21_V_per_m2": -0.73, "asymmetry": 0.61}, "C12": {"Vzz_1e21_V_per_m2": 2.62, "asymmetry": 0.31}, "C13": {"Vzz_1e21_V_per_m2": 3.27, "asymmetry": 0.12}, "C14": {"Vzz_1e21_V_per_m2": 0.54, "asymmetry": 0.89}, "C15": {"Vzz_1e21_V_per_m2": 0.77, "asymmetry": 0.63}, "C16": {"Vzz_1e21_V_per_m2": 0.67, "asymmetry": 0.93}, "C17": {"Vzz_1e21_V_per_m2": 1.47, "asymmetry": 0.09}, "C18": {"Vzz_1e21_V_per_m2": 2.94, "asymmetry": 0.12}, "C19": {"Vzz_1e21_V_per_m2": 2.61, "asymmetry": 0.27}, "C20": {"Vzz_1e21_V_per_m2": 4.11, "asymmetry": 0.09}, "C21": {"Vzz_1e21_V_per_m2": 5.05, "asymmetry": 0.12}, "C22": {"Vzz_1e21_V_per_m2": -3.59, "asymmetry": 0.21}, "C23": {"Vzz_1e21_V_per_m2": 2.91, "asymmetry": 0.28}, "C24": {"Vzz_1e21_V_per_m2": 2.53, "asymmetry": 0.1}, "H1": {"Vzz_1e21_V_per_m2": 2.92, "asymmetry": 0.04, "isotope": "2H", "quadrupole_coupling_size_MHz": 0.202, "highest_NQR_line_MHz": 0.153}, "H2": {"Vzz_1e21_V_per_m2": 2.85, "asymmetry": 0.06, "isotope": "2H", "quadrupole_coupling_size_MHz": 0.197, "highest_NQR_line_MHz": 0.151}, "H3": {"Vzz_1e21_V_per_m2": 2.94, "asymmetry": 0.06, "isotope": "2H", "quadrupole_coupling_size_MHz": 0.203, "highest_NQR_line_MHz": 0.156}, "H4": {"Vzz_1e21_V_per_m2": 2.86, "asymmetry": 0.06, "isotope": "2H", "quadrupole_coupling_size_MHz": 0.198, "highest_NQR_line_MHz": 0.152}, "H5": {"Vzz_1e21_V_per_m2": 2.91, "asymmetry": 0.05, "isotope": "2H", "quadrupole_coupling_size_MHz": 0.201, "highest_NQR_line_MHz": 0.153}, "H6": {"Vzz_1e21_V_per_m2": 2.83, "asymmetry": 0.06, "isotope": "2H", "quadrupole_coupling_size_MHz": 0.195, "highest_NQR_line_MHz": 0.149}, "H7": {"Vzz_1e21_V_per_m2": 2.67, "asymmetry": 0.02, "isotope": "2H", "quadrupole_coupling_size_MHz": 0.184, "highest_NQR_line_MHz": 0.139}, "H8": {"Vzz_1e21_V_per_m2": 2.84, "asymmetry": 0.07, "isotope": "2H", "quadrupole_coupling_size_MHz": 0.196, "highest_NQR_line_MHz": 0.15}, "H9": {"Vzz_1e21_V_per_m2": 2.86, "asymmetry": 0.05, "isotope": "2H", "quadrupole_coupling_size_MHz": 0.197, "highest_NQR_line_MHz": 0.15}, "H10": {"Vzz_1e21_V_per_m2": 2.76, "asymmetry": 0.03, "isotope": "2H", "quadrupole_coupling_size_MHz": 0.191, "highest_NQR_line_MHz": 0.144}, "H11": {"Vzz_1e21_V_per_m2": 2.67, "asymmetry": 0.03, "isotope": "2H", "quadrupole_coupling_size_MHz": 0.185, "highest_NQR_line_MHz": 0.14}, "H12": {"Vzz_1e21_V_per_m2": 2.74, "asymmetry": 0.02, "isotope": "2H", "quadrupole_coupling_size_MHz": 0.189, "highest_NQR_line_MHz": 0.143}, "H13": {"Vzz_1e21_V_per_m2": 2.86, "asymmetry": 0.05, "isotope": "2H", "quadrupole_coupling_size_MHz": 0.197, "highest_NQR_line_MHz": 0.151}, "H14": {"Vzz_1e21_V_per_m2": 2.9, "asymmetry": 0.1, "isotope": "2H", "quadrupole_coupling_size_MHz": 0.2, "highest_NQR_line_MHz": 0.155}, "H15": {"Vzz_1e21_V_per_m2": 2.6, "asymmetry": 0.06, "isotope": "2H", "quadrupole_coupling_size_MHz": 0.18, "highest_NQR_line_MHz": 0.138}, "H16": {"Vzz_1e21_V_per_m2": 2.75, "asymmetry": 0.05, "isotope": "2H", "quadrupole_coupling_size_MHz": 0.19, "highest_NQR_line_MHz": 0.144}, "H17": {"Vzz_1e21_V_per_m2": 2.75, "asymmetry": 0.02, "isotope": "2H", "quadrupole_coupling_size_MHz": 0.19, "highest_NQR_line_MHz": 0.144}, "H18": {"Vzz_1e21_V_per_m2": 2.67, "asymmetry": 0.01, "isotope": "2H", "quadrupole_coupling_size_MHz": 0.185, "highest_NQR_line_MHz": 0.139}, "H19": {"Vzz_1e21_V_per_m2": 2.91, "asymmetry": 0.05, "isotope": "2H", "quadrupole_coupling_size_MHz": 0.201, "highest_NQR_line_MHz": 0.154}, "H20": {"Vzz_1e21_V_per_m2": 2.7, "asymmetry": 0.01, "isotope": "2H", "quadrupole_coupling_size_MHz": 0.186, "highest_NQR_line_MHz": 0.14}, "H21": {"Vzz_1e21_V_per_m2": 2.8, "asymmetry": 0.07, "isotope": "2H", "quadrupole_coupling_size_MHz": 0.193, "highest_NQR_line_MHz": 0.148}, "H22": {"Vzz_1e21_V_per_m2": 2.71, "asymmetry": 0.02, "isotope": "2H", "quadrupole_coupling_size_MHz": 0.187, "highest_NQR_line_MHz": 0.141}, "H23": {"Vzz_1e21_V_per_m2": 2.6, "asymmetry": 0.06, "isotope": "2H", "quadrupole_coupling_size_MHz": 0.18, "highest_NQR_line_MHz": 0.138}, "O1": {"Vzz_1e21_V_per_m2": -14.7, "asymmetry": 0.03, "isotope": "17O", "quadrupole_coupling_size_MHz": 9.1, "highest_NQR_line_MHz": 2.73}, "O2": {"Vzz_1e21_V_per_m2": 15.1, "asymmetry": 0.35, "isotope": "17O", "quadrupole_coupling_size_MHz": 9.37, "highest_NQR_line_MHz": 2.74}, "O3": {"Vzz_1e21_V_per_m2": 17.2, "asymmetry": 0.73, "isotope": "17O", "quadrupole_coupling_size_MHz": 10.6, "highest_NQR_line_MHz": 2.94}, "Br": {"Vzz_1e21_V_per_m2": 77.3, "asymmetry": 0.04, "Vzz_axis": "towards a neighbouring C", "isotope": "79Br", "quadrupole_coupling_size_MHz": 577, "highest_NQR_line_MHz": 289}}}, "structure": {"cell": {"a": 5.729, "b": 8.743, "c": 10.015, "alpha": 94.52, "beta": 98.27, "gamma": 100.32}, "sites": [["C", "1a", 0, 0, 0], ["C", "1a", 0.0087, 0.2859, 0.0339], ["C", "1a", 0.0257, 0.4142, 0.9404], ["C", "1a", 0.0922, 0.873, 0.9541], ["C", "1a", 0.1105, 0.151, 0.9823], ["C", "1a", 0.1568, 0.1125, 0.5477], ["C", "1a", 0.1598, 0.9767, 0.4709], ["C", "1a", 0.2935, 0.8955, 0.8901], ["C", "1a", 0.3143, 0.1738, 0.9194], ["C", "1a", 0.4047, 0.046, 0.8729], ["C", "1a", 0.5549, 0.5913, 0.5024], ["C", "1a", 0.565, 0.9139, 0.2467], ["C", "1a", 0.5636, 0.7735, 0.1739], ["C", "1a", 0.5857, 0.6866, 0.6401], ["C", "1a", 0.6083, 0.5808, 0.7536], ["C", "1a", 0.7628, 0.5051, 0.4947], ["C", "1a", 0.7642, 0.1255, 0.4273], ["C", "1a", 0.7628, 0.9841, 0.3474], ["C", "1a", 0.7623, 0.699, 0.195], ["C", "1a", 0.7811, 0.3988, 0.6076], ["C", "1a", 0.815, 0.4961, 0.7434], ["C", "1a", 0.9588, 0.1886, 0.5258], ["C", "1a", 0.96, 0.7662, 0.2893], ["C", "1a", 0.9639, 0.9079, 0.3686], ["H", "1a", 0.0105, 0.7562, 0.9712], ["H", "1a", 0.1145, 0.7101, 0.3055], ["H", "1a", 0.3024, 0.1635, 0.6288], ["H", "1a", 0.3134, 0.9199, 0.4882], ["H", "1a", 0.3651, 0.7952, 0.8567], ["H", "1a", 0.4023, 0.2912, 0.9071], ["H", "1a", 0.385, 0.506, 0.488], ["H", "1a", 0.4119, 0.9714, 0.2289], ["H", "1a", 0.4087, 0.718, 0.1002], ["H", "1a", 0.4323, 0.744, 0.6464], ["H", "1a", 0.4414, 0.4944, 0.7455], ["H", "1a", 0.5433, 0.6659, 0.4202], ["H", "1a", 0.5629, 0.0641, 0.8237], ["H", "1a", 0.6101, 0.181, 0.4074], ["H", "1a", 0.6172, 0.3092, 0.5976], ["H", "1a", 0.6368, 0.6463, 0.854], ["H", "1a", 0.7437, 0.4377, 0.3959], ["H", "1a", 0.7462, 0.7796, 0.6525], ["H", "1a", 0.7565, 0.5874, 0.1375], ["H", "1a", 0.8234, 0.2477, 0.0484], ["H", "1a", 0.8442, 0.9823, 0.0511], ["H", "1a", 0.9325, 0.5897, 0.5069], ["H", "1a", 0.9871, 0.5778, 0.7588], ["O", "1a", 0.1982, 0.5171, 0.9435], ["O", "1a", 0.8231, 0.392, 0.8501], ["O", "1a", 0.9832, 0.3234, 0.6091], ["Br", "1a", 0.1821, 0.374, 0.2174]], "relaxed_in": "r²SCAN+rVV10", "starting_structure": "a measured one from the Crystallography Open Database"}, "ground_state": {"method": "r²SCAN+rVV10", "program": "dft", "energy_above_hull_meV_per_atom": 169, "magnetic_order": "none"}, "notes_on_the_results": {"notes": ["By Löwdin's projections, Br's p orbital along the axis of Vzz holds 1.20 electrons, and the two across it 1.97 each on average. These counts move charge from anions to cations, so they compare only between sites with like neighbours, and to about 0.03 electron. In our tests such counts followed large changes of a gradient, but not always those of about 10%.", "Where the asymmetry is near 1, Vzz's sign and axis say little.", "The remaining notes are on the crystal's structure and ground state.", "Its volume ends 6% smaller than in the measured structure from which it began. The calculation leaves out thermal and zero-point expansion."]}, "run_times": {"this_property": ["r²SCAN+rVV10 single point with electric field gradients (51 atoms, 84 k-points): 26 s on 16 vCPUs (AMD EPYC).", "r²SCAN+rVV10 single point (51 atoms, 84 k-points): 49 s on 16 vCPUs (AMD EPYC).", "Together these used 20 vCPU-minutes."]}}